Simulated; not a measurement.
{"material": "amorphous Si₀.₉Ga₀.₁O₁.₄₂N₀.₃₅ on Ga₂AsSb", "family": "amorphous insulators on silicon, germanium and other cubic channels", "design": {"channel": "Ga2AsSb", "host": "Si", "guest": "Ga", "share": 0.1, "nitrogen": 0.2}, "what": "one periodic stack of amorphous Si₀.₉Ga₀.₁O₁.₄₂N₀.₃₅ and Ga₂AsSb(001), with two interfaces", "formula": "Ga54As20N24O93Sb20Si54", "method": "A stack is periodic, with two abrupt interfaces on Ga₂AsSb(001), and has no native oxide, interlayer, hydrogen or fixed charge. Both of the channel's faces end in Ga. The insulator has just enough extra anions to take the electrons of the faces' cut bonds. The channel is an unstrained, ordered cell of eight atoms, and not a random alloy. The insulator was melted and quenched between the faces by the learned potential PET-MAD, with every mass set to 25 u, under restraints that keep the channel whole, its back bonds free of anions, the anions apart and the film unpolarised. Then r²SCAN relaxed it for up to about eight steps at one k-point, with the channel's inner planes held, and lined up the two sides by the potentials at their atoms. The insulator's edges are medians over 5 cells of the glass alone, which PET-MAD quenched and r²SCAN relaxed. They are from PBE0 with 1/ε∞ of exact exchange, in one snapshot of PET-MAD's zero-point and 300 K vibrations. The channel's edges are HSE06's at r²SCAN's lattice, with the valence edge raised as spin–orbit coupling raises r²SCAN's. The code is our DFT code, but for the channel's lattice and spin–orbit shift and the glass's ε∞, which are VASP's.", "check_against_measurements": {"summary": "This method failed its check, against internal photoemission from one group on 12 channels and photoemission from seven groups on silicon. Between channels, a change in the insulator's conduction edge over the channel's valence edge was 0.68 eV off (root mean square), where 0.5 was allowed and predicting no change gives 0.70. A change of insulator was 0.69 eV off for electrons, against 0.64, and 0.87 for holes, against 0.92. Without silica, both were about twice as far off as predicting no change. Against internal photoemission, the conduction edges of insulators other than silica lay 0.5 eV too low on silicon, on average, and 0.5 eV too high on germanium. Barriers for holes were 0.7 eV too high on average, and Al₂O₃'s and HfO₂'s on silicon 0.9 to 2.3 eV too high. Nine of the alloy channels weren't compared, SiGe among them. The channel's gap, which the barrier for electrons subtracts, is unchecked, as are the density, the permittivity and the bonds.", "properties": {}}, "caveats": ["The potential feels no long-range field, and it sets where the ions near the interface end up, and so the interface's dipole. Melting eight pairs again in r²SCAN moved their mean barriers by up to 0.7 eV, and the standard errors leave that out.", "A stack has a gap if r²SCAN gives it over 0.3 eV at its one k-point. The others are averaged in, and the mean is unsound if they are the majority.", "By our own rule, a cell is partly crystallised if its cations' strongest Bragg peak is over half a perfect crystal's. Glassy ones have 0.15 to 0.4 of it, and some lie between.", "The hybrid's gaps of these glasses can miss those of real films by about 2 eV either way. Silica's is 9.9 eV against a measured 8.9 (Afanas'ev and Stesmans, 2000)."], "this_stack": {"electron_barrier_ev": 2.462, "hole_barrier_ev": 4.516, "r2scan_gap_at_one_k_point_ev": 0.99}, "mean_of_all_stacks": {"electron_barrier_ev": null, "hole_barrier_ev": null, "percent_with_a_gap": 40.0}, "partly_crystallised": false, "strongest_bragg_peak_of_the_cations": 0.169, "mean_atom_of_the_channel_faces": {"bonds_to_insulator_anions": 1.812, "bonds_to_insulator_cations": 0.062, "bonds_along_the_face": 0.0, "share_with_under_four_bonds": 0.188}, "largest_force_left_ev_angstrom": 0.059, "quench_ps": 13.8, "structure_from_learned_potential": {"lattice_angstrom": [[11.814, 0.0, 0.0], [0.0, 11.814, 0.0], [0.0, 0.0, 33.211]], "sites_fractional": [["Ga", 0.0602, 0.0504, 0.4424], ["Ga", 0.2533, 0.2578, 0.4377], ["Ga", 0.0014, 0.4687, 0.4334], ["Ga", 0.2177, 0.8051, 0.4452], ["Ga", 0.4792, 0.9536, 0.44], ["Ga", 0.7431, 0.2809, 0.4547], ["Ga", 0.4688, 0.4828, 0.4459], ["Ga", 0.78, 0.7741, 0.4611], ["As", 0.1371, 0.3742, 0.3921], ["Sb", 0.3921, 0.1263, 0.4004], ["As", 0.1173, 0.8995, 0.3935], ["Sb", 0.3554, 0.6377, 0.4058], ["As", 0.6179, 0.3795, 0.4036], ["Sb", 0.8735, 0.1404, 0.4081], ["As", 0.6446, 0.8744, 0.403], ["Sb", 0.8745, 0.6326, 0.4071], ["Ga", 0.0044, 0.2451, 0.3555], ["Ga", 0.2512, 0.0116, 0.354], ["Ga", 0.0055, 0.7505, 0.3564], ["Ga", 0.2506, 0.5117, 0.354], ["Ga", 0.5172, 0.2535, 0.3555], ["Ga", 0.7448, 0.0077, 0.3587], ["Ga", 0.5123, 0.7485, 0.3604], ["Ga", 0.7383, 0.504, 0.3582], ["As", 0.125, 0.125, 0.3112], ["Sb", 0.375, 0.375, 0.3112], ["As", 0.125, 0.625, 0.3112], ["Sb", 0.375, 0.875, 0.3112], ["As", 0.625, 0.125, 0.3112], ["Sb", 0.875, 0.375, 0.3112], ["As", 0.625, 0.625, 0.3112], ["Sb", 0.875, 0.875, 0.3112], ["Ga", 0.0087, 0.0, 0.2668], ["Ga", 0.2413, 0.25, 0.2668], ["Ga", 0.0087, 0.5, 0.2668], ["Ga", 0.2413, 0.75, 0.2668], ["Ga", 0.5087, 0.0, 0.2668], ["Ga", 0.7413, 0.25, 0.2668], ["Ga", 0.5087, 0.5, 0.2668], ["Ga", 0.7413, 0.75, 0.2668], ["As", 0.125, 0.375, 0.2223], ["Sb", 0.375, 0.125, 0.2223], ["As", 0.125, 0.875, 0.2223], ["Sb", 0.375, 0.625, 0.2223], ["As", 0.625, 0.375, 0.2223], ["Sb", 0.875, 0.125, 0.2223], ["As", 0.625, 0.875, 0.2223], ["Sb", 0.875, 0.625, 0.2223], ["Ga", 0.0087, 0.25, 0.1779], ["Ga", 0.2413, 0.0, 0.1779], ["Ga", 0.0087, 0.75, 0.1779], ["Ga", 0.2413, 0.5, 0.1779], ["Ga", 0.5087, 0.25, 0.1779], ["Ga", 0.7413, 0.0, 0.1779], ["Ga", 0.5087, 0.75, 0.1779], ["Ga", 0.7413, 0.5, 0.1779], ["As", 0.125, 0.125, 0.1334], ["Sb", 0.375, 0.375, 0.1334], ["As", 0.125, 0.625, 0.1334], ["Sb", 0.375, 0.875, 0.1334], ["As", 0.625, 0.125, 0.1334], ["Sb", 0.875, 0.375, 0.1334], ["As", 0.625, 0.625, 0.1334], ["Sb", 0.875, 0.875, 0.1334], ["Ga", 0.0102, 0.9985, 0.091], ["Ga", 0.2459, 0.2414, 0.0929], ["Ga", 0.0152, 0.4981, 0.091], ["Ga", 0.2458, 0.7415, 0.0862], ["Ga", 0.5171, 0.9948, 0.0886], ["Ga", 0.7435, 0.2459, 0.0853], ["Ga", 0.5086, 0.5038, 0.0871], ["Ga", 0.7423, 0.7462, 0.0865], ["As", 0.1318, 0.3642, 0.053], ["Sb", 0.381, 0.1253, 0.0469], ["As", 0.1147, 0.8712, 0.0462], ["Sb", 0.3828, 0.6208, 0.0361], ["As", 0.6245, 0.3813, 0.0416], ["Sb", 0.8744, 0.1022, 0.0425], ["As", 0.6247, 0.8721, 0.0414], ["Sb", 0.871, 0.6034, 0.0454], ["Ga", 0.0111, 0.2452, 0.0093], ["Ga", 0.2549, 0.9809, 0.0101], ["Ga", 0.984, 0.7483, 0.0039], ["Ga", 0.2738, 0.4424, 0.0054], ["Ga", 0.5002, 0.2618, 0.0005], ["Ga", 0.7643, 0.9623, 0.992], ["Ga", 0.5328, 0.741, 0.9896], ["Ga", 0.725, 0.5108, 0.9914], ["O", 0.3149, 0.5791, 0.6536], ["O", 0.34, 0.3703, 0.4703], ["N", 0.2341, 0.5391, 0.7799], ["O", 0.2454, 0.7682, 0.6805], ["Si", 0.3944, 0.8809, 0.774], ["O", 0.6566, 0.7597, 0.611], ["O", 0.1849, 0.2975, 0.82], ["Si", 0.558, 0.0217, 0.5419], ["O", 0.4602, 0.9947, 0.576], ["O", 0.0683, 0.1669, 0.8682], ["Si", 0.2316, 0.6041, 0.826], ["Si", 0.5524, 0.6179, 0.7218], ["O", 0.8421, 0.8227, 0.9772], ["O", 0.9832, 0.3983, 0.5603], ["Si", 0.7351, 0.6677, 0.5866], ["Si", 0.2826, 0.4067, 0.5139], ["O", 0.1544, 0.7162, 0.8313], ["O", 0.7351, 0.7327, 0.8283], ["Si", 0.3659, 0.3311, 0.9211], ["N", 0.1753, 0.4604, 0.9624], ["O", 0.275, 0.3825, 0.6749], ["Si", 0.8444, 0.2169, 0.7754], ["Si", 0.7488, 0.2513, 0.865], ["N", 0.0644, 0.8068, 0.5641], ["O", 0.4943, 0.3604, 0.6159], ["O", 0.3429, 0.3504, 0.553], ["Si", 0.0174, 0.8417, 0.5129], ["Si", 0.1983, 0.8571, 0.713], ["O", 0.2227, 0.2974, 0.7449], ["O", 0.8773, 0.5537, 0.8665], ["O", 0.5861, 0.8537, 0.6818], ["Ga", 0.2871, 0.389, 0.7896], ["Si", 0.7953, 0.4892, 0.8377], ["Ga", 0.1177, 0.5387, 0.7424], ["Si", 0.8633, 0.4611, 0.7495], ["Si", 0.3625, 0.6259, 0.55], ["Ga", 0.8248, 0.4064, 0.5993], ["O", 0.9686, 0.859, 0.6372], ["N", 0.5312, 0.487, 0.7387], ["O", 0.0622, 0.0589, 0.6269], ["O", 0.8956, 0.0038, 0.5608], ["Si", 0.5801, 0.6563, 0.5101], ["O", 0.5382, 0.7796, 0.8579], ["O", 0.1178, 0.7969, 0.747], ["O", 0.4468, 0.7447, 0.6378], ["Si", 0.7517, 0.0263, 0.8935], ["Si", 0.2135, 0.8225, 0.5699], ["O", 0.5645, 0.0628, 0.7092], ["O", 0.8405, 0.274, 0.8992], ["O", 0.8833, 0.2906, 0.9824], ["Si", 0.6873, 0.6447, 0.7949], ["Si", 0.1274, 0.3393, 0.9397], ["O", 0.2668, 0.6956, 0.5752], ["O", 0.2744, 0.1105, 0.8563], ["O", 0.1536, 0.1595, 0.4601], ["O", 0.8748, 0.6484, 0.9385], ["O", 0.7943, 0.12, 0.7467], ["O", 0.5766, 0.1889, 0.6495], ["O", 0.2986, 0.961, 0.9601], ["N", 0.7613, 0.5495, 0.615], ["O", 0.4851, 0.0307, 0.9194], ["O", 0.4988, 0.9784, 0.5002], ["Si", 0.056, 0.8057, 0.843], ["Si", 0.4, 0.9258, 0.9296], ["Si", 0.5505, 0.1515, 0.9181], ["O", 0.4363, 0.5386, 0.5773], ["Si", 0.1493, 0.5941, 0.9465], ["Si", 0.6715, 0.8066, 0.8641], ["O", 0.3312, 0.9464, 0.8104], ["O", 0.4703, 0.8201, 0.9474], ["N", 0.3587, 0.6335, 0.8503], ["O", 0.9749, 0.7612, 0.8791], ["O", 0.7804, 0.4463, 0.9449], ["O", 0.1067, 0.2591, 0.603], ["O", 0.6756, 0.6304, 0.5455], ["Si", 0.9857, 0.8246, 0.7582], ["O", 0.3099, 0.9029, 0.7361], ["N", 0.9505, 0.4139, 0.6363], ["Si", 0.3149, 0.5556, 0.8899], ["N", 0.8688, 0.8327, 0.5052], ["Si", 0.1597, 0.1539, 0.6269], ["Si", 0.4587, 0.4043, 0.5717], ["Si", 0.6003, 0.936, 0.7206], ["N", 0.2307, 0.2965, 0.9045], ["O", 0.7165, 0.389, 0.8519], ["O", 0.0955, 0.7759, 0.4807], ["N", 0.1002, 0.5343, 0.6873], ["N", 0.7547, 0.2926, 0.5072], ["O", 0.6897, 0.9392, 0.8617], ["O", 0.4151, 0.0261, 0.6518], ["Si", 0.0559, 0.3844, 0.6034], ["O", 0.4325, 0.3865, 0.8069], ["N", 0.8885, 0.0246, 0.8809], ["O", 0.2674, 0.8987, 0.6075], ["O", 0.1163, 0.9462, 0.6907], ["N", 0.3638, 0.8533, 0.4534], ["N", 0.7894, 0.5365, 0.7898], ["Si", 0.0203, 0.336, 0.5167], ["O", 0.1061, 0.6871, 0.9779], ["O", 0.1188, 0.2312, 0.9699], ["Si", 0.2121, 0.493, 0.657], ["O", 0.377, 0.3358, 0.9718], ["O", 0.3983, 0.4583, 0.906], ["Si", 0.9462, 0.6385, 0.8978], ["O", 0.5928, 0.1519, 0.5442], ["Si", 0.3556, 0.0057, 0.6079], ["O", 0.0036, 0.375, 0.9233], ["O", 0.9703, 0.7997, 0.8052], ["O", 0.5221, 0.9138, 0.76], ["O", 0.5493, 0.5391, 0.4875], ["O", 0.6397, 0.7464, 0.4805], ["N", 0.6317, 0.6317, 0.6768], ["O", 0.5851, 0.1907, 0.9632], ["O", 0.5562, 0.3684, 0.5408], ["N", 0.0012, 0.4491, 0.7637], ["Si", 0.1944, 0.2207, 0.8627], ["O", 0.903, 0.0252, 0.6828], ["Si", 0.8743, 0.3482, 0.9388], ["O", 0.261, 0.885, 0.5308], ["O", 0.9932, 0.2026, 0.524], ["O", 0.4336, 0.6831, 0.7118], ["O", 0.394, 0.2056, 0.7], ["O", 0.673, 0.942, 0.5464], ["O", 0.1616, 0.4692, 0.612], ["N", 0.5663, 0.5852, 0.8162], ["Si", 0.6155, 0.3072, 0.6299], ["O", 0.823, 0.0546, 0.4973], ["Si", 0.3579, 0.697, 0.6708], ["Si", 0.7664, 0.727, 0.9502], ["Si", 0.0123, 0.9716, 0.6593], ["Si", 0.2709, 0.2649, 0.6985], ["O", 0.6709, 0.3918, 0.6647], ["Si", 0.8454, 0.0077, 0.7266], ["O", 0.7369, 0.9226, 0.7276], ["O", 0.9154, 0.7423, 0.7289], ["N", 0.8412, 0.5355, 0.6989], ["N", 0.458, 0.7155, 0.5293], ["Ga", 0.0769, 0.3091, 0.7744], ["O", 0.183, 0.1843, 0.6745], ["N", 0.6651, 0.6564, 0.976], ["O", 0.2697, 0.6355, 0.9262], ["O", 0.037, 0.9877, 0.5014], ["O", 0.9798, 0.1962, 0.7779], ["O", 0.2735, 0.1166, 0.6033], ["O", 0.3286, 0.9046, 0.8873], ["Si", 0.4844, 0.1229, 0.6765], ["O", 0.4581, 0.2462, 0.9025], ["Si", 0.2647, 0.9731, 0.8521], ["O", 0.8513, 0.7401, 0.5809], ["Si", 0.579, 0.7515, 0.6498], ["Ga", 0.7787, 0.6902, 0.7164], ["O", 0.9615, 0.3975, 0.4793], ["O", 0.0625, 0.583, 0.9091], ["O", 0.7275, 0.9975, 0.9406], ["O", 0.7946, 0.2137, 0.8207], ["O", 0.8088, 0.3358, 0.753], ["Si", 0.971, 0.5388, 0.662], ["N", 0.1139, 0.9405, 0.8529], ["N", 0.6525, 0.6961, 0.7498], ["N", 0.6646, 0.15, 0.8852], ["Si", 0.6598, 0.2761, 0.5429], ["Si", 0.718, 0.5203, 0.6621], ["Ga", 0.3972, 0.8477, 0.5078], ["O", 0.2095, 0.5062, 0.861], ["O", 0.1548, 0.3587, 0.5137], ["Si", 0.9719, 0.7619, 0.6026], ["Si", 0.9425, 0.0786, 0.522], ["N", 0.7145, 0.296, 0.592], ["O", 0.4149, 0.7522, 0.7899], ["O", 0.292, 0.5436, 0.518], ["Si", 0.0149, 0.0416, 0.8674], ["O", 0.9869, 0.6479, 0.6317], ["Si", 0.5105, 0.4805, 0.7865], ["Si", 0.4695, 0.6933, 0.8297], ["O", 0.9458, 0.9543, 0.7536], ["O", 0.7185, 0.7658, 0.9069], ["Si", 0.8002, 0.9454, 0.5289]]}, "structure_after_r2scan": {"lattice_angstrom": [[11.814, 0.0, 0.0], [0.0, 11.814, 0.0], [0.0, 0.0, 33.211]], "sites_fractional": [["Ga", 0.0553, 0.0482, 0.4411], ["Ga", 0.2477, 0.2558, 0.4371], ["Ga", 0.9985, 0.4667, 0.4327], ["Ga", 0.2163, 0.8015, 0.4426], ["Ga", 0.4766, 0.9543, 0.4388], ["Ga", 0.7436, 0.282, 0.4548], ["Ga", 0.4628, 0.4775, 0.4459], ["Ga", 0.7729, 0.7736, 0.4588], ["As", 0.1339, 0.3735, 0.3914], ["Sb", 0.3905, 0.1277, 0.4005], ["As", 0.114, 0.901, 0.3922], ["Sb", 0.3494, 0.633, 0.4065], ["As", 0.6152, 0.3788, 0.4039], ["Sb", 0.8703, 0.1399, 0.4083], ["As", 0.642, 0.8744, 0.4026], ["Sb", 0.8734, 0.6315, 0.4069], ["Ga", 0.0019, 0.2432, 0.3553], ["Ga", 0.2511, 0.0118, 0.354], ["Ga", 0.005, 0.7489, 0.356], ["Ga", 0.2491, 0.5101, 0.3535], ["Ga", 0.5159, 0.2527, 0.3551], ["Ga", 0.7436, 0.0066, 0.3582], ["Ga", 0.5083, 0.7459, 0.3608], ["Ga", 0.7376, 0.5032, 0.3583], ["As", 0.125, 0.125, 0.3112], ["Sb", 0.375, 0.375, 0.3112], ["As", 0.125, 0.625, 0.3112], ["Sb", 0.375, 0.875, 0.3112], ["As", 0.625, 0.125, 0.3112], ["Sb", 0.875, 0.375, 0.3112], ["As", 0.625, 0.625, 0.3112], ["Sb", 0.875, 0.875, 0.3112], ["Ga", 0.0087, 0.0, 0.2668], ["Ga", 0.2413, 0.25, 0.2668], ["Ga", 0.0087, 0.5, 0.2668], ["Ga", 0.2413, 0.75, 0.2668], ["Ga", 0.5087, 0.0, 0.2668], ["Ga", 0.7413, 0.25, 0.2668], ["Ga", 0.5087, 0.5, 0.2668], ["Ga", 0.7413, 0.75, 0.2668], ["As", 0.125, 0.375, 0.2223], ["Sb", 0.375, 0.125, 0.2223], ["As", 0.125, 0.875, 0.2223], ["Sb", 0.375, 0.625, 0.2223], ["As", 0.625, 0.375, 0.2223], ["Sb", 0.875, 0.125, 0.2223], ["As", 0.625, 0.875, 0.2223], ["Sb", 0.875, 0.625, 0.2223], ["Ga", 0.0087, 0.25, 0.1779], ["Ga", 0.2413, 0.0, 0.1779], ["Ga", 0.0087, 0.75, 0.1779], ["Ga", 0.2413, 0.5, 0.1779], ["Ga", 0.5087, 0.25, 0.1779], ["Ga", 0.7413, 0.0, 0.1779], ["Ga", 0.5087, 0.75, 0.1779], ["Ga", 0.7413, 0.5, 0.1779], ["As", 0.125, 0.125, 0.1334], ["Sb", 0.375, 0.375, 0.1334], ["As", 0.125, 0.625, 0.1334], ["Sb", 0.375, 0.875, 0.1334], ["As", 0.625, 0.125, 0.1334], ["Sb", 0.875, 0.375, 0.1334], ["As", 0.625, 0.625, 0.1334], ["Sb", 0.875, 0.875, 0.1334], ["Ga", 0.008, 0.0005, 0.0909], ["Ga", 0.242, 0.2444, 0.0923], ["Ga", 0.0133, 0.4996, 0.0905], ["Ga", 0.2449, 0.7424, 0.0861], ["Ga", 0.515, 0.9961, 0.0883], ["Ga", 0.7419, 0.2468, 0.0853], ["Ga", 0.5077, 0.5054, 0.0867], ["Ga", 0.7409, 0.7463, 0.0865], ["As", 0.1241, 0.3636, 0.051], ["Sb", 0.3776, 0.1264, 0.0464], ["As", 0.1131, 0.8721, 0.0455], ["Sb", 0.3793, 0.6207, 0.0351], ["As", 0.6241, 0.3827, 0.0407], ["Sb", 0.8693, 0.1016, 0.0421], ["As", 0.6211, 0.8705, 0.0407], ["Sb", 0.8682, 0.6036, 0.0441], ["Ga", 0.0016, 0.2414, 0.0061], ["Ga", 0.2528, 0.982, 0.0092], ["Ga", 0.9816, 0.7509, 0.0037], ["Ga", 0.2676, 0.4441, 0.0046], ["Ga", 0.4954, 0.2637, 0.0008], ["Ga", 0.7596, 0.9611, 0.9918], ["Ga", 0.5283, 0.7395, 0.9886], ["Ga", 0.7238, 0.5101, 0.9894], ["O", 0.3098, 0.5782, 0.6517], ["O", 0.332, 0.3685, 0.4703], ["N", 0.2292, 0.5367, 0.7786], ["O", 0.2422, 0.7676, 0.6785], ["Si", 0.3879, 0.8809, 0.7726], ["O", 0.6536, 0.7603, 0.61], ["O", 0.1809, 0.2957, 0.8193], ["Si", 0.5538, 0.0175, 0.5414], ["O", 0.4554, 0.9917, 0.5756], ["O", 0.0652, 0.1656, 0.8677], ["Si", 0.2271, 0.6033, 0.8244], ["Si", 0.5495, 0.6198, 0.721], ["O", 0.8374, 0.823, 0.9758], ["O", 0.973, 0.3949, 0.5591], ["Si", 0.7296, 0.6674, 0.585], ["Si", 0.2729, 0.4054, 0.5135], ["O", 0.1479, 0.7147, 0.8287], ["O", 0.7296, 0.7381, 0.8273], ["Si", 0.3629, 0.3326, 0.9207], ["N", 0.1708, 0.4636, 0.9609], ["O", 0.2674, 0.3829, 0.6737], ["Si", 0.8346, 0.2193, 0.7734], ["Si", 0.7388, 0.2515, 0.8612], ["N", 0.0596, 0.8039, 0.5619], ["O", 0.4869, 0.3616, 0.6149], ["O", 0.3323, 0.3499, 0.5529], ["Si", 0.0122, 0.8386, 0.5106], ["Si", 0.1939, 0.8572, 0.7106], ["O", 0.2141, 0.2983, 0.7435], ["O", 0.869, 0.549, 0.8657], ["O", 0.5826, 0.8555, 0.6805], ["Ga", 0.2822, 0.3873, 0.7886], ["Si", 0.788, 0.4874, 0.8357], ["Ga", 0.1134, 0.5378, 0.7407], ["Si", 0.8573, 0.4647, 0.7486], ["Si", 0.3561, 0.6246, 0.5484], ["Ga", 0.819, 0.405, 0.5972], ["O", 0.9659, 0.856, 0.635], ["N", 0.5284, 0.4888, 0.7376], ["O", 0.0572, 0.0578, 0.6241], ["O", 0.89, 0.9992, 0.5595], ["Si", 0.5734, 0.6546, 0.5084], ["O", 0.5328, 0.7833, 0.8559], ["O", 0.1115, 0.7979, 0.7441], ["O", 0.4438, 0.7441, 0.6363], ["Si", 0.7471, 0.0282, 0.8938], ["Si", 0.2082, 0.8213, 0.5681], ["O", 0.5565, 0.064, 0.7081], ["O", 0.8413, 0.2849, 0.8902], ["O", 0.8776, 0.2647, 0.9732], ["Si", 0.6833, 0.65, 0.7939], ["Si", 0.1243, 0.3408, 0.939], ["O", 0.262, 0.6948, 0.5741], ["O", 0.2702, 0.1096, 0.8552], ["O", 0.1472, 0.1581, 0.4589], ["O", 0.8684, 0.648, 0.9367], ["O", 0.7948, 0.1281, 0.7408], ["O", 0.5675, 0.1907, 0.6486], ["O", 0.2934, 0.9622, 0.9587], ["N", 0.7554, 0.5489, 0.6133], ["O", 0.4801, 0.032, 0.9181], ["O", 0.4953, 0.9769, 0.4995], ["Si", 0.0496, 0.8041, 0.8408], ["Si", 0.3956, 0.9265, 0.9287], ["Si", 0.5458, 0.1527, 0.9183], ["O", 0.4309, 0.5367, 0.575], ["Si", 0.1437, 0.5968, 0.9445], ["Si", 0.6659, 0.8105, 0.8635], ["O", 0.3236, 0.946, 0.8088], ["O", 0.4671, 0.8213, 0.9461], ["N", 0.3539, 0.6335, 0.8486], ["O", 0.9661, 0.7579, 0.8758], ["O", 0.7798, 0.441, 0.9434], ["O", 0.1009, 0.2587, 0.6009], ["O", 0.6684, 0.631, 0.5442], ["Si", 0.98, 0.8283, 0.7554], ["O", 0.3045, 0.9031, 0.7343], ["N", 0.9437, 0.4138, 0.6349], ["Si", 0.31, 0.5562, 0.8885], ["N", 0.8632, 0.8292, 0.5034], ["Si", 0.154, 0.1535, 0.6248], ["Si", 0.4505, 0.4017, 0.5703], ["Si", 0.5945, 0.938, 0.7195], ["N", 0.2281, 0.297, 0.9037], ["O", 0.7034, 0.3879, 0.8466], ["O", 0.0907, 0.775, 0.4782], ["N", 0.0949, 0.5354, 0.6856], ["N", 0.7507, 0.2923, 0.5077], ["O", 0.684, 0.9432, 0.8612], ["O", 0.4078, 0.0257, 0.6509], ["Si", 0.0485, 0.3833, 0.6021], ["O", 0.428, 0.388, 0.8051], ["N", 0.8836, 0.0261, 0.8804], ["O", 0.261, 0.8977, 0.6061], ["O", 0.113, 0.9463, 0.6878], ["N", 0.3597, 0.8568, 0.4513], ["N", 0.7855, 0.5411, 0.7885], ["Si", 0.0102, 0.3322, 0.5153], ["O", 0.0994, 0.692, 0.9747], ["O", 0.1176, 0.2334, 0.9693], ["Si", 0.2057, 0.4932, 0.6551], ["O", 0.3734, 0.3387, 0.9709], ["O", 0.3938, 0.4595, 0.9046], ["Si", 0.9393, 0.6364, 0.8962], ["O", 0.5899, 0.1471, 0.5441], ["Si", 0.3496, 0.0042, 0.6067], ["O", 0.0016, 0.3741, 0.9212], ["O", 0.9655, 0.8027, 0.8024], ["O", 0.5156, 0.9142, 0.7587], ["O", 0.5444, 0.5354, 0.4869], ["O", 0.6328, 0.743, 0.4782], ["N", 0.6293, 0.6335, 0.6757], ["O", 0.5787, 0.1907, 0.9634], ["O", 0.5457, 0.3608, 0.5393], ["N", 0.9957, 0.4507, 0.762], ["Si", 0.1911, 0.2199, 0.8626], ["O", 0.8974, 0.0213, 0.6794], ["Si", 0.8712, 0.3426, 0.934], ["O", 0.2562, 0.8838, 0.5292], ["O", 0.9856, 0.1986, 0.5231], ["O", 0.4296, 0.6815, 0.7098], ["O", 0.3853, 0.2059, 0.6988], ["O", 0.6678, 0.9362, 0.5458], ["O", 0.1543, 0.4685, 0.6103], ["N", 0.5618, 0.5889, 0.8144], ["Si", 0.608, 0.3089, 0.6291], ["O", 0.8152, 0.0506, 0.4964], ["Si", 0.3541, 0.6954, 0.6689], ["Si", 0.7615, 0.7276, 0.9492], ["Si", 0.0081, 0.9696, 0.6564], ["Si", 0.262, 0.2651, 0.6973], ["O", 0.6645, 0.3935, 0.6638], ["Si", 0.8414, 0.0104, 0.7237], ["O", 0.7308, 0.9286, 0.727], ["O", 0.9076, 0.7496, 0.7255], ["N", 0.8362, 0.5363, 0.6976], ["N", 0.4506, 0.7134, 0.5269], ["Ga", 0.0689, 0.3126, 0.7759], ["O", 0.1755, 0.1849, 0.6725], ["N", 0.6603, 0.6547, 0.9742], ["O", 0.2636, 0.638, 0.9239], ["O", 0.0312, 0.9848, 0.5001], ["O", 0.9692, 0.2025, 0.7801], ["O", 0.2686, 0.1162, 0.6017], ["O", 0.3248, 0.9042, 0.886], ["Si", 0.476, 0.1236, 0.6755], ["O", 0.4554, 0.2484, 0.9018], ["Si", 0.2596, 0.9723, 0.8512], ["O", 0.8465, 0.7381, 0.5788], ["Si", 0.5757, 0.7525, 0.6488], ["Ga", 0.7731, 0.6909, 0.7142], ["O", 0.9524, 0.3901, 0.477], ["O", 0.0572, 0.5833, 0.9068], ["O", 0.722, 0.998, 0.9403], ["O", 0.7728, 0.2054, 0.8165], ["O", 0.8007, 0.3405, 0.7526], ["Si", 0.9654, 0.5382, 0.6607], ["N", 0.1083, 0.9388, 0.8518], ["N", 0.6495, 0.6989, 0.7483], ["N", 0.6614, 0.1531, 0.8858], ["Si", 0.6533, 0.2727, 0.5422], ["Si", 0.7137, 0.5207, 0.6605], ["Ga", 0.3918, 0.8471, 0.5055], ["O", 0.2056, 0.5056, 0.8593], ["O", 0.1446, 0.3583, 0.5131], ["Si", 0.9675, 0.7594, 0.6002], ["Si", 0.9356, 0.0741, 0.5206], ["N", 0.7059, 0.2971, 0.5913], ["O", 0.408, 0.7522, 0.7882], ["O", 0.2827, 0.5423, 0.5172], ["Si", 0.0104, 0.041, 0.8672], ["O", 0.9807, 0.6457, 0.6296], ["Si", 0.5068, 0.4823, 0.7853], ["Si", 0.4643, 0.6952, 0.8285], ["O", 0.9423, 0.959, 0.7511], ["O", 0.7123, 0.7681, 0.906], ["Si", 0.7945, 0.9402, 0.5278]]}, "definitions": "The barrier for holes is the channel's valence edge less the insulator's, and that for electrons is the insulator's conduction edge less the channel's. By our own rule, the glass's valence edge passes over one filled level for every 20 anions, which in oxides usually puts it 0.2 to 0.7 eV under the highest, and with nitrogen can put it further. Its conduction edge passes over up to as many empty levels that are spread over fewer than ten atoms.", "notes_on_the_results": {"why_null": "Most of this design's stacks have no gap, so charge can cross their interfaces and pin the line-up. The mean barriers are left null, as are those of each stack with no gap."}, "run_times": ["r²SCAN and HSE06 on the channel's crystal in our DFT code (8 atoms): 91 s on 16 vCPUs (AMD EPYC).", "melt, quench and vibrations of the glass with PET-MAD, 6 runs (119 atoms): 2,761 to 3,071 s each on 4 vCPUs (AMD EPYC).", "r²SCAN relaxation of the glass in our DFT code, 5 runs (119 atoms): 201 to 391 s each on 16 vCPUs (Intel Xeon).", "levels of the glass in our DFT code, once with HSE06 and twice with dielectric-dependent PBE0, 5 runs (119 atoms): 186 to 902 s each on 16 vCPUs (AMD EPYC, Intel Xeon).", "r²SCAN relaxation of the glass in our DFT code, with no result: 1,004 s on 16 vCPUs (Intel Xeon).", "melt and quench of the insulator on the channel with PET-MAD, 10 runs (265 atoms): 810 to 1,502 s each on 16 vCPUs (AMD EPYC, Intel Xeon).", "r²SCAN relaxation of the stack in our DFT code, 10 runs (265 atoms): 335 to 1,090 s each on 16 vCPUs (AMD EPYC, Intel Xeon)."]}